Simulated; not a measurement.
{"formula": "Y3S2", "space_group": "R-3c", "property": "magnetic ground state among collinear orders", "method": {"name": "r²SCAN", "program": "dft", "known_error": "On metals with no moment on V to Ni or in an f shell in our tests, it told rightly whether a magnet has a net moment or is an antiferromagnet in 4 of 7, gave moments to 7 of 18 that have no magnetic order, and made weak magnets' moments several times too large. Its competing phases and elements may have used any of our builds. Put on one zero, their energies agreed within 0.13 meV per atom in nine of ten, but about one magnetic run in fifty ended in another state."}, "notes": ["The moments are spins alone, and a site's is that within a sphere whose radius is about 0.4 of its atom's shortest bond."], "caution": "Some of these results are doubtful; see the notes after them.", "structure": {"cell": {"a": 6.672, "c": 19.169}, "sites": [["Y", "18e", 0.3305, 0, 0.25], ["S", "12c", 0, 0, 0.1634]], "relaxed_in": "r²SCAN", "starting_structure": "a calculated one from the Alexandria database"}, "values": {"magnetic_order": "antiferromagnetic", "kind_of_order_is_decided_in_this_method": true, "net_moment_μB_per_formula_unit": 0.0, "site_moments_μB": {"Y": [0.11, -0.11]}, "list_of_orders": [{"order": "the ground state's order", "energy_meV_per_magnetic_atom": -13.3}, {"order": "no moments", "energy_meV_per_magnetic_atom": 0}]}, "ground_state": {"method": "r²SCAN", "program": "dft", "energy_above_hull_meV_per_atom": 69}, "notes_on_the_results": {"notes": ["By their coarse meshes of k-points, the list's energies can be several meV off.", "The crystal lies 69 meV per atom above another structure of this formula, one from Alexandria in space group R-3m.", "Spins are parallel out to 3.82 Å, and opposed in 1/3 of the Y–Y pairs at 3.87 Å and in all at 3.90 Å. The spins form alternating (001) layers, 3.2 Å apart. The pairs that S bridges at over 140° are Y–S–Y at 5.47 Å (177°), all opposed. Only some starts reach its moments, and DFT often gives such a metal moments that the real one lacks, so this one's may not be real.", "This is the lowest state found from eight collinear starts. The list's distances and energies, per Y, are from rougher runs with fewer k-points, on the structure relaxed from parallel spins. With the two compared states relaxed and with the full k-points, this state lies 13.2 meV per Y below the state without moments."]}}